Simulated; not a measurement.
{"property": "binding energies and charge levels of a defect pair", "host": "rutile GeO₂", "formula": "GeO2", "space_group": "P4_2/mnm", "defect": "As on a site of Ge next to a vacancy of O", "symbol": "As_Ge–v_O", "method": "The defects' values and the gaps are calculated by DFT, and not measured. The main ones are the hybrid HSE06's, with PBE0's and r²SCAN's beside them where those were obtained. The program is the DFT code, a plane-wave PAW code, at 420 eV, with one mean-value k-point in each supercell. In every functional the cell is held at r²SCAN's lattice, and the host's sites and the distances between them are r²SCAN's. At each charge r²SCAN relaxed many starts in the small cell (sites, bonds made or broken, spins and random moves), and the best of those in the main cell. HSE06 then relaxed the best few at the charges that might be stable, with further starts where a carrier might settle on one atom. PBE0, whose gap is wider, relaxed HSE06's lowest states again. Charged cells have Kumagai and Oba's correction (Phys. Rev. B 89, 195205), by our own code, with the static permittivity. Band edges are the perfect crystal's in the same functional, a hybrid's from a coarse mesh plus r²SCAN's change to a fine one, and they aren't shifted to the measured gap. As a check of the size, r²SCAN's lowest structures were relaxed again in the large cell. There is no spin–orbit coupling, dispersion term or vibrational energy. Each run's spin is collinear and fixed. Open shells with no net spin were tried only on dangling bonds in a covalent crystal, or where some moments had turned over by themselves. Holes on separate anions were mostly tried only with parallel spins, so their net spin is undecided.", "known_error": "Against 60 measured levels of pairs, most of them in Si and none a deep one in an oxide, this method's HSE06 missed by 0.09 eV on average and by at most 0.42, so close levels or spins may be in the wrong order, and 14 of the 60 came out metastable or at or beyond a band's edge. Against 18 measured binding energies HSE06 missed by 0.21 eV on average and by at most 0.74, nearly always binding too strongly. Other functionals' values weren't checked against measurements. Levels in wide-gap oxides and nitrides are probably less sure, since they move with the share of exact exchange. The large cell moved about 95% of r²SCAN's levels and bindings by 0.09 eV or less, though it tends to move a layered host's further. Searching 61 defects again, with three times the random moves, found a lower state in HSE06 for 5 of them, by 0.2 to 0.5 eV, and at 7 of 183 stable charges.", "definitions": "The two parts are nearest neighbours of their kinds of site, and an interstitial lies beside its partner or on an atom beside it. A binding energy is the separate parts' energy less the pair's, so it's positive where they attract. At a fixed charge the parts share it in the cheapest way that their counted states allow, which may leave a hole (h⁺) or an electron (e⁻) to the crystal. At a given Fermi level each has its own stable charge, and electrons come and go at that level. A neutral defect is the lowest of its neutral state and its charged ones with their carriers given to the crystal, at the band's edge or self-trapped. Each charge has the lowest sites, shape and spin that were found for it, so a level may join states on unlike sites. Levels are thermodynamic. Stable charges, structures and unlabelled values are HSE06's. A level at or just beyond an edge is of a localised state, and may lie inside the real gap, above all where HSE06's is too narrow. Another functional's values are for the same charges, from its own valence band, and may lie outside its own gap. They're left out where no such state was obtained in it, or its lowest isn't counted. A state isn't counted if a carrier has over 30% of its weight spread on the far half of the atoms, so shallow, hydrogen-like levels are missing, and such a donor or acceptor shows as charged across the gap. Nor is one in which the host breaks down at an extreme charge, by joining its anions with more holes than the parts bring or by further atoms leaving their sites, though most that have a milder charge's shape do count, as do most pairs with v_O at +2. Such states weren't searched in full. A state's energy is its cell's less the perfect cell's, with its electrons exchanged at the valence band's top and no reservoir for its atoms. Its nearest atoms are in Å from its middle. An atom's moment is the spin in its share of the cell, which can be a neighbour's dangling bond's. A small v is a vacancy.", "notes_with_values_in_HSE06_unless_they_name_another_method": [], "band_gap_eV": {"HSE06": 3.74, "PBE0": 4.47, "r2SCAN": 2.52}, "binding_energies": {"at_fixed_charge": [{"reaction": "As_Ge(+1) + v_O(+2) → As_Ge–v_O(+3)", "binding_eV": {"HSE06": -0.8, "PBE0": -0.79, "r2SCAN": -0.78, "r2SCAN_in_the_large_cell": -0.7}}, {"reaction": "As_Ge(+1) + v_O(0) → As_Ge–v_O(+1)", "binding_eV": {"HSE06": 1.46, "PBE0": 1.48, "r2SCAN": 1.39, "r2SCAN_in_the_large_cell": 1.4}}, {"reaction": "As_Ge(-1) + v_O(0) → As_Ge–v_O(-1)", "binding_eV": {"HSE06": 1.43, "PBE0": 1.43, "r2SCAN": 1.45, "r2SCAN_in_the_large_cell": 1.41}}], "by_fermi_level_in_HSE06": [{"fermi_level": "the valence band's top", "reaction": "As_Ge(+1) + v_O(+2) → As_Ge–v_O(+3)", "binding_eV": {"HSE06": -0.8}}, {"fermi_level": "mid-gap", "reaction": "As_Ge(+1) + v_O(+2) + 2 e⁻ → As_Ge–v_O(+1)", "binding_eV": {"HSE06": -0.05}}, {"fermi_level": "the conduction band's bottom", "reaction": "As_Ge(-1) + v_O(0) → As_Ge–v_O(-1)", "binding_eV": {"HSE06": 1.43}}], "between_neutral_defects_in_HSE06": {"binding_eV": {"HSE06": 1.54}, "with_their_carriers_in_the_crystal": ["As_Ge(+1)"]}, "further_apart_in_r2SCAN": {"charge": 3, "about": "Some pairings beyond nearest neighbours, on the nearest pair's kinds of site, each relaxed once at its spin, with no search. A negative energy means that it's bound more strongly.", "pairings": [{"sites_apart_Å": 3.35, "energy_above_the_nearest_pair_eV": {"r2SCAN": -0.26}}, {"sites_apart_Å": 3.45, "energy_above_the_nearest_pair_eV": {"r2SCAN": -0.14}}, {"sites_apart_Å": 3.93, "energy_above_the_nearest_pair_eV": {"r2SCAN": -0.37}}, {"sites_apart_Å": 4.33, "energy_above_the_nearest_pair_eV": {"r2SCAN": -0.12}}, {"sites_apart_Å": 4.41, "energy_above_the_nearest_pair_eV": {"r2SCAN": -0.32}}]}}, "stable_charges_in_HSE06": [3, 1, -1], "charge_transition_levels": [{"transition": "(+3/+1)", "above_valence_band_eV": {"HSE06": 1.5, "PBE0": 1.89, "r2SCAN": 0.55, "r2SCAN_in_the_large_cell": 0.62}, "below_conduction_band_in_HSE06_eV": 2.24}, {"transition": "(+1/-1)", "above_valence_band_eV": {"HSE06": 3.63, "PBE0": 4.02, "r2SCAN": 2.65, "r2SCAN_in_the_large_cell": 2.63}, "below_conduction_band_in_HSE06_eV": 0.11}], "levels_of_metastable_charges_between": [{"transition": "(+3/+2)", "above_valence_band_eV": {"HSE06": 1.65, "r2SCAN": 0.62}, "below_conduction_band_in_HSE06_eV": 2.09}, {"transition": "(+2/+1)", "above_valence_band_eV": {"HSE06": 1.34, "r2SCAN": 0.48}, "below_conduction_band_in_HSE06_eV": 2.4}, {"transition": "(+1/0)", "above_valence_band_eV": {"HSE06": 3.66, "PBE0": 4.06, "r2SCAN": 2.65, "r2SCAN_in_the_large_cell": 2.68}, "below_conduction_band_in_HSE06_eV": 0.08}, {"transition": "(0/-1)", "above_valence_band_eV": {"HSE06": 3.6, "PBE0": 3.99, "r2SCAN": 2.65, "r2SCAN_in_the_large_cell": 2.59}, "below_conduction_band_in_HSE06_eV": 0.14}], "parts_alone": {"As_Ge": {"stable_charges_in_HSE06": [1, -1], "charge_transition_levels": [{"transition": "(+1/-1)", "above_valence_band_eV": {"HSE06": 3.61, "PBE0": 4.0, "r2SCAN": 2.68, "r2SCAN_in_the_large_cell": 2.64}, "below_conduction_band_in_HSE06_eV": 0.13}], "levels_of_metastable_charges_between": [{"transition": "(0/-1)", "above_valence_band_eV": {"HSE06": 3.42, "PBE0": 3.81, "r2SCAN": 2.59}, "below_conduction_band_in_HSE06_eV": 0.32}]}, "v_O": {"stable_charges_in_HSE06": [2, 0], "charge_transition_levels": [{"transition": "(+2/0)", "above_valence_band_eV": {"HSE06": 2.63, "PBE0": 3.02, "r2SCAN": 1.64, "r2SCAN_in_the_large_cell": 1.67}, "below_conduction_band_in_HSE06_eV": 1.11}], "levels_of_metastable_charges_between": [{"transition": "(+2/+1)", "above_valence_band_eV": {"HSE06": 2.74, "PBE0": 3.14, "r2SCAN": 1.69, "r2SCAN_in_the_large_cell": 1.75}, "below_conduction_band_in_HSE06_eV": 1.0}, {"transition": "(+1/0)", "above_valence_band_eV": {"HSE06": 2.52, "PBE0": 2.9, "r2SCAN": 1.58, "r2SCAN_in_the_large_cell": 1.6}, "below_conduction_band_in_HSE06_eV": 1.22}]}}, "states": [{"method": "HSE06", "charge": 3, "stable_for_fermi_levels_eV": [0.0, 1.5], "net_spin_μB": 0, "structure": "One As lies on a 6-fold site of Ge, with 5 O at 1.70 to 1.79 Å. A 3-fold site of O is empty, 2.18 Å from the As.", "energy_eV": {"HSE06": 3.413}, "of_which_Kumagai_Oba_correction_eV": 1.089, "nearest_atoms": ["As -0.77 0.77 0.00", "O -1.97 1.97 0.00", "O 0.29 1.35 -1.33", "O -1.35 -0.29 -1.33", "O -1.35 -0.29 1.33", "O 0.28 1.35 1.33", "Ge 1.74 -1.74 1.59", "Ge 1.74 -1.74 -1.59", "O 2.35 -2.35 0.00", "O 0.28 -2.90 -1.42", "O 2.90 -0.28 1.43", "O 0.28 -2.90 1.43", "O 2.90 -0.28 -1.42"], "next_state_found": {"method": "HSE06", "higher_by_eV": {"HSE06": 0.05}, "net_spin_μB": 0, "structure": "One As lies on a 6-fold site of Ge, with 5 O at 1.71 to 1.81 Å. A 3-fold site of O is empty, 2.11 Å from the As."}}, {"method": "HSE06", "charge": 2, "stable_for_fermi_levels_eV": null, "net_spin_μB": 1, "structure": "One As lies on a 6-fold site of Ge, with 5 O at 1.78 to 1.90 Å. A 3-fold site of O is empty, 1.92 Å from the As. Its largest moments, in μB, are 0.39 on As, 0.14 on O, 0.10 on O, 0.10 on O and 0.10 on O.", "energy_eV": {"HSE06": 5.065}, "of_which_Kumagai_Oba_correction_eV": 0.439}, {"method": "HSE06", "charge": 1, "stable_for_fermi_levels_eV": [1.5, 3.63], "net_spin_μB": 0, "structure": "One As lies on a 6-fold site of Ge, with 5 O at 1.88 to 2.05 Å. A 3-fold site of O is empty, 1.73 Å from the As.", "energy_eV": {"HSE06": 6.407}, "of_which_Kumagai_Oba_correction_eV": 0.091, "nearest_atoms": ["As -0.36 0.36 -0.70", "O -1.27 1.27 -2.08", "O 0.40 -0.40 -2.25", "O -1.89 -0.89 -0.76", "O 0.89 1.89 -0.76", "O -1.38 1.38 0.76", "Ge -0.65 0.65 2.24", "Ge 1.87 -1.87 0.68", "O 0.82 -2.49 2.08", "O 2.49 -0.82 2.08", "O 0.84 1.79 2.11", "O -1.79 -0.84 2.11", "O 2.52 -0.84 -0.71", "O 0.84 -2.52 -0.71"]}, {"method": "HSE06", "charge": 0, "stable_for_fermi_levels_eV": null, "net_spin_μB": 1, "structure": "One As lies on a 6-fold site of Ge, with 5 O at 1.90 to 2.00 Å. A 3-fold site of O is empty, 1.76 Å from the As. Its largest moments, in μB, are 0.40 on Ge.", "energy_eV": {"HSE06": 10.069}, "of_which_Kumagai_Oba_correction_eV": 0}, {"method": "HSE06", "charge": -1, "stable_for_fermi_levels_eV": [3.63, 3.74], "net_spin_μB": 0, "structure": "One As lies on a 6-fold site of Ge, with 5 O at 1.92 to 2.01 Å. A 3-fold site of O is empty, 1.85 Å from the As.", "energy_eV": {"HSE06": 13.666}, "of_which_Kumagai_Oba_correction_eV": 0.16, "nearest_atoms": ["As -0.66 -0.65 0.00", "Ge 1.51 1.50 -1.31", "Ge 1.51 1.51 1.31", "O -2.01 -2.01 0.00", "O -1.64 0.15 -1.56", "O -1.64 0.15 1.56", "O 0.15 -1.64 -1.56", "O 0.15 -1.64 1.56", "O 2.49 2.49 0.00"], "next_state_found": {"method": "HSE06", "higher_by_eV": {"HSE06": 0.08}, "net_spin_μB": 0, "structure": "One As lies on a 6-fold site of Ge, with 5 O at 1.85 to 2.05 Å. A 3-fold site of O is empty, 1.89 Å from the As. Of the host's other atoms, these have drawn together: Ge–Ge from 3.43 to 2.77 Å. Of the host's other atoms, these have drawn apart: Ge–O from 1.91 to 2.59 Å."}}, {"method": "HSE06", "charge": -2, "stable_for_fermi_levels_eV": null, "net_spin_μB": 1, "structure": "One As lies on a 6-fold site of Ge, with 5 O at 1.88 to 2.02 Å. A 3-fold site of O is empty, 1.85 Å from the As. Of the host's other atoms, these have drawn together: Ge–Ge from 3.43 to 2.84 Å. Of the host's other atoms, these have drawn apart: Ge–O from 1.91 to 2.49 Å. Its largest moments, in μB, are 0.26 on Ge and 0.15 on Ge.", "energy_eV": {"HSE06": 18.324}, "of_which_Kumagai_Oba_correction_eV": 0.544}], "search": {"charges_tried": [-3, -2, -1, 0, 1, 2, 3], "r2SCAN_relaxations_in_the_small_cell": 324, "r2SCAN_relaxations_in_the_main_cell": 38, "HSE06_relaxations": 11}, "host_crystal": {"lattice": "relaxed in r²SCAN", "primitive_cell_Å": ["0.0000 0.0000 2.8698", "4.4105 0.0000 0.0000", "0.0000 4.4105 0.0000"], "atoms_Å": ["Ge 0.0000 0.0000 0.0000", "Ge 2.2052 2.2052 1.4349", "O 1.3496 1.3496 0.0000", "O 3.0609 3.0609 0.0000", "O 0.8556 3.5549 1.4349", "O 3.5549 0.8556 1.4349"], "static_permittivity_in_r2SCAN_xx_yy_zz": [14.1, 14.1, 10.4], "supercells": {"small": {"atoms": 84, "nearest_image_Å": 9.7}, "main": {"atoms": 144, "nearest_image_Å": 12.3, "matrix": [[3, 0, 2], [-3, 2, 0], [-3, 0, 2]], "k_point": [0.23, -0.23, 0.25]}, "large": {"atoms": 360, "nearest_image_Å": 16.4}}}, "run_times": ["search of many r²SCAN relaxations, four at a time, in the small cell, 12 runs (83 to 84 atoms): 757 to 1,421 s each on 16 vCPUs (AMD EPYC, Intel Xeon).", "r²SCAN relaxation, in the main cell, 44 runs: 38 to 385 s each on 8 vCPUs (AMD EPYC, Intel Xeon).", "HSE06 band edges, in the primitive cell (6 atoms): 9 s on 32 vCPUs (AMD EPYC).", "r²SCAN band edges, in the primitive cell, 2 runs (6 atoms): 5 to 11 s each on 32 vCPUs (AMD EPYC).", "HSE06 relaxation, in the main cell, 12 runs: 5 to 13 s each on one H100.", "r²SCAN relaxation, in the large cell, 5 runs: 5 to 11 s each on one H100.", "PBE0 relaxation, in the main cell, 5 runs: 5 to 7 s each on one H100.", "PBE0 band edges, in the primitive cell (6 atoms): 12 s on 32 vCPUs (AMD EPYC)."]}